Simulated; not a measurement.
{"molecule": "Ir(CO)2(NO)", "what": "The cross section and rate for the ionisation of dicarbonyl(nitrosyl)iridium by electrons, with its polarisability, in the gas", "formula": "C2IrNO3", "ligands": {"CO": "carbonyl", "NO": "nitrosyl"}, "about": "Each species is calculated as one molecule in vacuum, in its lowest form found. Molecules are chosen to fill series, and some have never been made.", "series": ["The ions of M(CO)2(NO), in the gas", "The ions of Ir(CO)ₙ(NO), in the gas"], "method": {"structure": "The lowest form found of the neutral, a singlet, from starts that the learned potential OrbMol-v2 proposed. It was relaxed in ωB97X-D3(BJ), in PySCF.", "cross_section": "The binary-encounter-Bethe (BEB) model of Kim and Rudd (Phys. Rev. A 50, 3954), a formula with no fitted constant, on the binding and kinetic energies of Hartree–Fock orbitals from PySCF 2.15.1. Those are in def2-TZVP. The level with the largest share (92%) of the orbital that ωB97X-D3(BJ)'s ion lacks is moved to ωB97M-V's vertical ionisation energy, as is any that lies above that, and the others keep Hartree–Fock's energies, which are often too deep. The rates depend strongly on those levels, so they're rougher than the peak. It's the total over all the ions that a collision gives, but leaves out excitation followed by autoionisation. Orbitals of like energies are listed together. Atoms beyond Ne have that basis uncontracted, and SBKJC core potentials, after Huo and Kim (Chem. Phys. Lett. 319, 576). Ionisation from those cores is left out.", "on_G₀W₀'s_levels": "The same sum, on ωB97X-D3(BJ)'s orbitals in that basis, with their binding energies from PySCF's G₀W₀ (density-fitted, by analytic continuation), and with no level moved. Each estimates a band of the photoelectron spectrum, without spin–orbit coupling, though beyond about 20 eV a real band often breaks up into satellites. Levels that DFT puts deeper than 40 eV only keep DFT's energies, and are marked so. A level's make-up is Löwdin's, in the free atoms' orbitals.", "dipole_and_polarisability": "ωB97M-V without its VV10 term, in PySCF, with all electrons in x2c-TZVPPall and diffuse functions. The polarisability is the electronic part alone, from the dipole in small static fields."}, "checks_against_measurements": ["On 1 measured peak cross section of a transition metal's compound, BEB on Hartree–Fock's levels is off by 0.30 Å² (2.0%), but that is too few to judge. BEB on G₀W₀'s levels is off by 9.7%.", "The rates, and the cross sections away from the peak, aren't checked.", "On 23 measured first photoelectron bands of transition metals' compounds (mostly closed shells), G₀W₀ is off by a mean of 0.25 eV (2.6%) and at most 0.7 eV, which passes the limit of 5% that was set beforehand. Their deeper levels aren't checked.", "On 16 measured polarisabilities (of hydrides, halides, three metallocenes and OsO4), ωB97M-V is off by a mean of 0.31 Å³ (3.6%), which passes the limit of 6% that was set beforehand, as do its trends. It had no case like this one, so this counts as unchecked."], "doubts": ["Some of these results are doubtful; see the notes after them."], "vertical_ionisation_energy_eV": {"ωB97M-V": 8.86, "PBE0-D3(BJ)": 9.03, "r²SCAN-D4": 9.13, "B2GP-PLYP-D3(BJ)": 9.38, "CCSD(T)": 9.1}, "Hartree–Fock_orbitals_[binding_eV,kinetic_eV,electrons]": [[9.9, 55.1, 2], [10.1, 47.6, 2, "moved to the ionisation energy"], [10.9, 53.3, 2], [11.3, 56.6, 4], [18.0, 52.5, 8], [18.4, 52.9, 4], [19.0, 53.4, 2], [19.7, 53.3, 2], [20.8, 66.7, 2], [22.7, 66.9, 4], [26.9, 69.1, 2], [41.7, 77.8, 4], [43.1, 75.9, 2], [67.2, 59.8, 6], [114.5, 45.7, 2], [310.5, 436.2, 4], [428.7, 602.2, 2], [562.6, 794.5, 6]], "BEB_cross_section_Å²": {"10 eV": 0.168, "12 eV": 0.817, "15 eV": 2.12, "20 eV": 4.1, "30 eV": 8.05, "50 eV": 11.8, "70 eV": 13.0, "100 eV": 13.2, "200 eV": 11.3, "500 eV": 7.0, "1000 eV": 4.35}, "its_peak": {"eV": 90, "Å²": 13.3}, "BEB_rate_coefficient_for_Maxwellian_electrons_m³_per_s": {"kT = 2 eV": {"value": 4e-16, "with_the_methods'_highest_and_lowest_ionisation_energies": [3.4e-16, 4e-16]}, "kT = 3 eV": {"value": 2.8e-15, "with_the_methods'_highest_and_lowest_ionisation_energies": [2.6e-15, 2.8e-15]}, "kT = 5 eV": {"value": 1.7e-14, "with_the_methods'_highest_and_lowest_ionisation_energies": [1.6e-14, 1.7e-14]}, "kT = 10 eV": {"value": 8.4e-14, "with_the_methods'_highest_and_lowest_ionisation_energies": [8.1e-14, 8.4e-14]}}, "on_G₀W₀'s_levels": {"G₀W₀_levels_[binding_eV,kinetic_eV,electrons,make-up]": [[8.8, 47.9, 2, "75% Ir 5d, 22% Ir 6s"], [9.2, 56.9, 2, "36% O 2p, 23% N 2p"], [9.5, 56.3, 2, "86% Ir 5d"], [9.7, 54.0, 2, "57% Ir 5d, 20% O 2p"], [10.3, 58.2, 2, "72% Ir 5d, 24% O 2p"], [16.2, 54.5, 10, "58% O 2p, 27% C 2p"], [16.6, 53.5, 4, "44% O 2p, 22% N 2p"], [17.0, 55.1, 2, "45% O 2p, 34% N 2p"], [18.1, 69.9, 2, "52% O 2p"], [19.5, 64.6, 4, "38% O 2p, 26% C 2s"], [22.9, 69.4, 2, "36% N 2s"], [35.3, 79.0, 4, "57% O 2s"], [36.7, 77.2, 2, "46% O 2s, 26% N 2s"], [59.8, 60.6, 4, "99% Ir 5p", "DFT's"], [60.9, 59.9, 2, "97% Ir 5p", "DFT's"], [103.3, 46.7, 2, "96% Ir 5s", "DFT's"], [283.7, 435.4, 4, "99% C 1s", "DFT's"], [397.2, 601.5, 2, "100% N 1s", "DFT's"], [525.8, 793.7, 6, "100% O 1s", "DFT's"]], "BEB_cross_section_Å²": {"10 eV": 0.332, "12 eV": 1.41, "15 eV": 2.91, "20 eV": 5.67, "30 eV": 10.3, "50 eV": 14.4, "70 eV": 15.6, "100 eV": 15.6, "200 eV": 13.1, "500 eV": 8.05, "1000 eV": 4.97}, "its_peak": {"eV": 84, "Å²": 15.8}, "BEB_rate_coefficient_for_Maxwellian_electrons_m³_per_s": {"kT = 2 eV": 6.2e-16, "kT = 3 eV": 4.1e-15, "kT = 5 eV": 2.3e-14, "kT = 10 eV": 1.1e-13}, "agreement": "Its first level, at 8.79 eV, is 2% below ωB97M-V's vertical ionisation energy without its spin–orbit shift. Its peak is 19% above that on Hartree–Fock's levels, and its rate at kT = 3 eV is 47% above theirs."}, "in_ωB97M-V": {"dipole_moment_D": 0.53, "mean_polarisability_Å³": 13.2}, "atoms_in_ωB97X-D3(BJ)_Å": "Ir 0.000 0.000 0.000; C 0.906 1.083 1.303; O 1.433 1.780 2.029; C 0.059 -1.665 0.957; O 0.058 -2.680 1.468; N -0.682 0.410 -1.591; O -1.125 0.675 -2.623", "notes_on_the_results": {"doubts": ["In the reference determinant of B2GP-PLYP-D3(BJ), Ir(CO)2(NO)⁺ at the neutral's structure is a mixture of spins (⟨S²⟩ is 0.92, against 0.75 for a pure doublet), which makes B2GP-PLYP-D3(BJ) less sure."]}, "run_times": ["ωB97X-D3(BJ) relaxations of a neutral species, with its vibrations, and its single points in four functionals and with spin–orbit coupling, and its ions at that structure, its Hartree–Fock orbitals and its dipole in small fields, in PySCF (7 atoms): 669 s on 8 vCPUs (AMD EPYC).", "ωB97X-D3(BJ) single points of a neutral and its cation, with the neutral's Hartree–Fock orbitals and G0W0 levels, in PySCF (7 atoms): 104 s on 8 vCPUs (AMD EPYC)."]}